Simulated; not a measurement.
{"formula": "Cs2ReF7", "space_group": "C2/c", "property": "refractive index and optical absorption", "method": {"name": "r²SCAN by independent particles, moved to HSE06's gap, without excitons, local fields, phonons or spin–orbit coupling", "program": "dft", "known_error": "We have no test on magnets, and in our tests on 54 other crystals with direct gaps over 1.2 eV, it missed the refractive index measured below the gap by 3% on average."}, "notes": ["In a magnet one shift for all transitions is crude, and those within an ion's own shell, which colour many such crystals, are missing. If p, d or f levels of Re form a band edge, spin–orbit coupling mixes them, which can brighten a weak or forbidden transition, though not one that parity forbids, and can shrink the spread between polarisations.", "Spin–orbit coupling, which is left out, may change the gap and this spectrum.", "The onsets share the error of HSE06's gap. In our one test on a magnet of a 4d or 5d metal HSE06's gap was about 2 eV wider than the measured one, and in 44 magnetic insulators of 3d metals it missed by 0.7 eV on average.", "The remaining notes are on the crystal's structure and ground state.", "With spin–orbit coupling a gap in r²SCAN is usually too narrow, so it needn't be nearer the real one than the gap without.", "The magnetic orders were compared without spin–orbit coupling, which is strong on Re, and can change which is lowest.", "r²SCAN can choose the wrong magnetic order, or give one to a crystal that really has none."], "caution": "Some of these results are doubtful; see the notes after them.", "structure": {"cell": {"a": 15.267, "b": 6.479, "c": 10.421, "beta": 134.1}, "sites": [["Cs", "8f", 0.1686, 0.0463, 0.254], ["Re", "4e", 0, 0.529, 0.25], ["F", "4e", 0, 0.8299, 0.25], ["F", "8f", 0.0707, 0.2838, 0.4042], ["F", "8f", 0.0762, 0.3801, 0.9854], ["F", "8f", 0.1577, 0.4629, 0.8233]], "relaxed_in": "r²SCAN", "starting_structure": "a calculated one from the Alexandria database"}, "values": {"refractive_index_at_long_wavelengths": 1.56, "electronic_permittivity": 2.44, "refractive_index_at_589_nm": 1.58, "refractive_index_at_589_nm_by_polarisation": {"at 4° from a": 1.55, "along b": 1.59, "nearly perpendicular to the ab plane": 1.59}, "birefringence_at_long_wavelengths": 0.032, "birefringence_at_589_nm": 0.034, "abbe_number": 65, "onset_of_direct_absorption_at_1_per_μm_eV": 6.98, "onset_above_band_gap_eV": 3.37, "onset_of_direct_absorption_at_10_per_μm_eV": 7.32, "direct_absorption_at_589_nm_per_μm": 0, "efficiency_of_an_ideal_solar_cell_0.5_μm_thick_by_direct_absorption_percent": 0.0}, "ground_state": {"method": "r²SCAN", "program": "dft", "energy_above_hull_meV_per_atom": 10, "magnetic_order": "ferromagnetic", "kind_of_order_is_decided_in_this_method": false}, "notes_on_the_results": {"notes": ["Every transition is moved up by 1.52 eV, which makes the least direct gap 4.44 eV, as in HSE06. The band gap in HSE06 is 3.61 eV, and without a phonon or the flip of a spin nothing is absorbed between the two.", "The transition across r²SCAN's least direct gap, at Γ, is forbidden or nearly so: its Kane energy 2|p|²/m is under 0.01 eV. No transition at that point up to 3.0 eV higher has a mean Kane energy of 1 eV.", "Direct absorption that is under 1 per μm, but can still matter in a thick piece, begins at the least direct gap of 4.44 eV.", "Some polarisation reaches 1 per μm at 4.88 eV, but from 4.90 to 6.97 eV none does, and only at 7.03 eV do they all. The first polarisation lies at 12° from c and the last nearly perpendicular to the bc plane, 69° apart. In between, the strongest absorption falls back to 0.00 per μm, at 5.09 eV.", "Up to 11 eV, the mean ε₂, smoothed by 0.1 eV, has 5 peaks, of which the lowest in energy and the most prominent are 1.2 at 7.5 eV, 2.4 at 7.9 eV, 3.0 at 10.0 eV and 2.9 at 10.7 eV.", "A weaker band lies below the main absorption, and the onset at 1 per μm may be either's.", "The remaining notes are on the crystal's structure and ground state.", "The magnetic order is undecided, since the lowest states are too close to rank with confidence.", "Without a U, the gap in r²SCAN of a compound with moments on an open d shell can be several times too narrow."]}, "run_times": {"this_property": ["HSE06 single point with band energies (20 atoms, 24 k-points, bands at 5 k-points, spin-polarised): 97 s on 16 vCPUs (Intel Xeon).", "r²SCAN single point with independent-particle optics (20 atoms, 108 k-points, 54-point k-mesh for the optics, 167 bands, k·p interpolation between the k-points, spin-polarised): 71 s on 16 vCPUs (Intel Xeon).", "r²SCAN single point with independent-particle optics (20 atoms, 108 k-points, 1 k-point for the optics, 46 empty bands, spin-polarised): 55 s on 16 vCPUs (Intel Xeon).", "Together these used 59 vCPU-minutes."]}}